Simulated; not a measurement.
{"formula": "Li2EuGeO4", "space_group": "I-42m", "property": "effective masses", "method": {"name": "r²SCAN without spin–orbit coupling or phonons, as the bare bands' conductivity masses, averaged over each edge's carriers at 300 K", "program": "The DFT code and BoltzTraP2 26.3.1", "known_error": "We have no test on magnets or on bands as narrow as its holes', whose masses depend strongly on the functional, and whose real carriers often hop as small polarons."}, "notes": ["A carrier's mass is the harmonic mean over directions.", "The distance to the next band is the least at one k-point, among the states within 0.1 eV of the edge.", "A density-of-states mass is that of one band with both spins which would hold as many carriers.", "Spin–orbit coupling on its heavy atoms can change the masses markedly.", "The moments are held in their order, which a real crystal may have lost at 300 K. Another order, even of nearly the same energy, can halve or double a heavy mass.", "Values are capped at 50 mₑ. A heavier mass is only rough, and the interpolation's noise can make it far too light.", "r²SCAN puts europium's filled 4f states too high, so the holes here may be theirs where a real crystal's aren't.", "Coordinates of k are in the reciprocal axes of the conventional cell.", "The remaining notes are on the crystal's structure and ground state.", "r²SCAN can make the volume of a compound of divalent Eu 5% too small.", "r²SCAN puts europium's filled 4f states too high, so the real gap may be much wider than r²SCAN's.", "r²SCAN can choose the wrong magnetic order, or give one to a crystal that really has none."], "caution": "Some of these results are doubtful; see the notes after them.", "structure": {"cell": {"a": 5.243, "c": 6.777}, "sites": [["Li", "4d", 0, 0.5, 0.25], ["Eu", "2a", 0, 0, 0], ["Ge", "2b", 0, 0, 0.5], ["O", "8i", 0.1939, 0.1939, 0.3485]], "relaxed_in": "r²SCAN", "starting_structure": "a calculated one, made by putting other elements into a structure from the Materials Project or the Crystallography Open Database and relaxing it with the learned potential PET-OMat"}, "values": {"electron_mass_mₑ": 0.62, "electron_masses_by_direction_mₑ": {"in the ab plane": 0.62, "along c": 0.63}, "electron_density_of_states_mass_mₑ": 0.42, "effective_density_of_conduction_states_at_300_K_per_cm3": 6.8e+18, "conduction_bottom_at": "Γ", "distance_to_the_next_conduction_band_of_its_spin_eV": 1.29, "distance_to_the_conduction_bottom_of_the_other_spin_eV": 0.07, "hole_mass_mₑ": "over 50", "hole_masses_by_direction_mₑ": {"in the ab plane": "over 50", "along c": "over 50"}, "hole_density_of_states_mass_mₑ": 41, "effective_density_of_valence_states_at_300_K_per_cm3": 6.5e+21, "valence_top_at": "zone-boundary point k = (0.5, 0, 0.5)", "distance_to_the_next_valence_band_of_its_spin_eV": 0.0, "distance_to_the_valence_top_of_the_other_spin_eV": "over 3"}, "ground_state": {"method": "r²SCAN", "program": "dft", "energy_above_hull_meV_per_atom": 27, "magnetic_order": "ferromagnetic"}, "notes_on_the_results": {"notes": ["Holes, whose edge lies at the zone-boundary point k = (0.5, 0, 0.5): 86 mₑ in the ab plane and 100 along c, with a harmonic mean of 90. Their density-of-states mass, that of one band with both spins which would hold as many carriers as all their valleys do, is 40.8 mₑ. At the edge's own wavevector, the next band of its spin lies 0.07 eV lower. Among the states within 0.1 eV of the edge, that vertical distance falls to zero. The other spin's edge lies about 4.83 eV lower.", "The gap of these bands, 0.17 eV, is well under HSE06's, 2.04, so their edges may be other states than the real ones, or have other shapes.", "The remaining notes are on the crystal's structure and ground state.", "Going by its formulas, the lowest mixture of competing phases holds more trivalent Eu than the crystal does. r²SCAN binds that ion too weakly, and so puts the crystal too low against that mixture."]}, "run_times": {"this_property": ["r²SCAN single point with band energies, 3 runs (8 atoms, 8×8×8 k-mesh, spin-polarised): from 32 s (bands at 55 k-points) to 36 s (bands at 63 k-points) on 4 vCPUs (Intel Xeon), summing to 1.7 min.", "r²SCAN single point with band energies, 2 runs (8 atoms, 8×8×8 k-mesh, bands at 320 k-points, spin-polarised): 8 to 31 s each on 16 vCPUs.", "BoltzTraP2, band interpolation and Boltzmann transport (8 atoms, 9 bands, 137 irreducible k-points): 12 s on 4 vCPUs (AMD EPYC).", "Together these used 18 vCPU-minutes."]}}